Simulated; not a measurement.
{"series": "Ions by the loss of CO from M(vtms)(CO)4, in the gas", "what_changes": "the central atom, M", "about": "These values are gathered from the members' own records, and the series may have further members that aren't given here. A pair of members is compared in the methods that have both. The methods disagree on it if two put it in opposite orders, each by more than any stated margin, and it's otherwise too close to tell if one is within that margin. Signs are counted likewise. A percentage is null where the mean size is within the margin. Agreement between methods doesn't show that they're right.", "quantities": [{"quantity": "the threshold at 0 K of dissociative ionisation, in eV", "methods_and_checks": ["A threshold is the least energy that an electron has to bring for the parts at rest, with no barrier or resonance calculated, and a negative one means that the step gives out energy. Single points in PySCF, in a triple-zeta basis with diffuse functions (quadruple zeta for CCSD(T)), on ωB97X-D3(BJ) structures, with a shared spin–orbit shift and, unless the value is vertical, zero-point energy. A member may never have been made. Each ion has the lowest form that any start reached. Other isomers weren't searched for, and may lie lower. The check that follows covers only the members that are marked as within it. On 16 measured thresholds of dissociative ionisation (of halomethanes, three hydrides and three carbonyls), ωB97M-V is off by a mean of 0.25 eV (2.1%), which passes the limit of 3% that was set beforehand, as do its trends."], "members": [{"member": "e⁻ + Mo(vtms)(CO)4 → Mo(vtms)(CO)3⁺ + CO + 2 e⁻", "note": "ωB97M-V lies 0.51 eV outside the other functionals' range for this value, so the main value is unsure. In smaller compounds of transition metals where it did so, CCSD(T) usually lay towards the others. Its own record has more doubts.", "ωB97M-V": 8.01, "PBE0-D3(BJ)": 8.52, "r²SCAN-D4": 8.67, "B2GP-PLYP-D3(BJ)": 8.71}, {"member": "e⁻ + W(vtms)(CO)4 → W(vtms)(CO)3⁺ + CO + 2 e⁻", "note": "W(vtms)(CO)4 has 1 further W–H contact at a bonding distance (2.14 Å). ωB97M-V lies 0.45 eV outside the other functionals' range for this value, so the main value is unsure. In smaller compounds of transition metals where it did so, CCSD(T) usually lay towards the others.", "ωB97M-V": 8.3, "PBE0-D3(BJ)": 8.74, "r²SCAN-D4": 8.9, "B2GP-PLYP-D3(BJ)": 8.83}, {"member": "e⁻ + Ru(vtms)(CO)4 → Ru(vtms)(CO)3⁺ + CO + 2 e⁻", "note": "ωB97M-V lies 0.35 eV outside the other functionals' range for this value, so the main value is unsure. In smaller compounds of transition metals where it did so, CCSD(T) usually lay towards the others.", "ωB97M-V": 7.99, "PBE0-D3(BJ)": 8.34, "r²SCAN-D4": 8.59, "B2GP-PLYP-D3(BJ)": 8.65}], "agreement": {"all methods": {"on_each_member's_sign": {"agree": 3, "disagree": 0}, "on_each_pair's_order": {"agree": 2, "disagree": 0, "too_close_to_tell": 1}}, "PBE0-D3(BJ) against ωB97M-V": {"on_each_member's_sign": {"agree": 3, "disagree": 0}, "on_each_pair's_order": {"agree": 2, "disagree": 0, "too_close_to_tell": 1}, "mean_difference": 0.433, "mean_absolute_difference_as_percent_of_the_mean_size": 5.3, "mean_absolute_difference_in_changes_between_members_as_percent_of_their_mean_size": 51.6}, "r²SCAN-D4 against ωB97M-V": {"on_each_member's_sign": {"agree": 3, "disagree": 0}, "on_each_pair's_order": {"agree": 2, "disagree": 0, "too_close_to_tell": 1}, "mean_difference": 0.62, "mean_absolute_difference_as_percent_of_the_mean_size": 7.7, "mean_absolute_difference_in_changes_between_members_as_percent_of_their_mean_size": 19.4}, "B2GP-PLYP-D3(BJ) against ωB97M-V": {"on_each_member's_sign": {"agree": 3, "disagree": 0}, "on_each_pair's_order": {"agree": 2, "disagree": 0, "too_close_to_tell": 1}, "mean_difference": 0.63, "mean_absolute_difference_as_percent_of_the_mean_size": 7.8, "mean_absolute_difference_in_changes_between_members_as_percent_of_their_mean_size": 54.8}}}, {"quantity": "the threshold at 0 K of dissociative attachment, with the electron on what remains, in eV", "methods_and_checks": ["A threshold is the least energy that an electron has to bring for the parts at rest, with no barrier or resonance calculated, and a negative one means that the step gives out energy. Single points in PySCF, in a triple-zeta basis with diffuse functions (quadruple zeta for CCSD(T)), on ωB97X-D3(BJ) structures, with a shared spin–orbit shift and, unless the value is vertical, zero-point energy. A member may never have been made. Each ion has the lowest form that any start reached. Other isomers weren't searched for, and may lie lower. Thresholds of attachment aren't checked against measurements."], "members": [{"member": "e⁻ + Mo(vtms)(CO)4 → Mo(vtms)(CO)3⁻ + CO", "note": "Mo(vtms)(CO)4 keeps 1 imaginary mode, of up to 189i cm⁻¹, which pushing the atoms that way didn't remove."}, {"member": "e⁻ + W(vtms)(CO)4 → W(vtms)(CO)3⁻ (rearranged) + CO", "note": "W(vtms)(CO)4 has 1 further W–H contact at a bonding distance (2.14 Å). W(vtms)(CO)3⁻ has 2 stretched or broken W–C bonds (3.78, 3.92 Å) and 2 stretched or broken W–H bonds (3.33, 3.51 Å). So this value isn't comparable with an intact ion's.", "ωB97M-V": -0.04, "PBE0-D3(BJ)": 0.0, "B2GP-PLYP-D3(BJ)": 0.08}, {"member": "e⁻ + Ru(vtms)(CO)4 → Ru(vtms)(CO)3⁻ (rearranged) + CO", "note": "Ru(vtms)(CO)3⁻ has 1 stretched or broken Ru–H bond (3.21 Å). So this value isn't comparable with an intact ion's.", "ωB97M-V": -0.39, "PBE0-D3(BJ)": -0.44, "r²SCAN-D4": -0.5, "B2GP-PLYP-D3(BJ)": -0.51}]}]}